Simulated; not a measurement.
{"formula": "Rb4OsO4", "space_group": "I4/m", "property": "electric field gradients and quadrupole couplings", "method": {"name": "r²SCAN", "program": "dft", "known_error": "These runs use the DFT code's usual PAW data, as the ground state did."}, "notes": ["The gradients are for atoms at rest. Vzz is the tensor's principal value of largest size. A coupling is the size of eQVzz/h, for the isotope's tabulated quadrupole moment Q (Stone, IAEA, INDC(NDS)-0833, 2021).", "Spin–orbit coupling is left out, which can move the gradients at and beside Os. In our tests it moved some heavy elements' by next to nothing, and Bi's in Bi₂Se₃ by over half.", "We haven't compared a gradient at Os with measurement, so the known error doesn't cover it.", "The gradients are those of the magnetic state, whose order, uneven filling of the orbitals or slight distortion can give a site a gradient or an asymmetry that the structure's symmetry forbids. Where it makes a site's atoms differ, the largest is given. An NQR line leaves out the hyperfine field of that order, which would split it.", "The gradient at Os depends on how its open d shell is filled, which spin–orbit coupling, left out here, can change. In our tests on four salts of Fe with nearly degenerate d orbitals, the splittings were mostly 1.6 to 3 times too large.", "The remaining notes are on the crystal's structure and ground state.", "With spin–orbit coupling a gap in r²SCAN is usually too narrow, so it needn't be nearer the real one than the gap without.", "The magnetic orders were compared without spin–orbit coupling, which is strong on Os, and can change which is lowest.", "r²SCAN can choose the wrong magnetic order, or give one to a crystal that really has none."], "caution": "Some of these results are doubtful; see the notes after them.", "values": {"sites": {"Rb": {"Vzz_1e21_V_per_m2": 6.28, "asymmetry": 0.02, "isotope": "87Rb", "quadrupole_coupling_size_MHz": 20.3, "highest_NQR_line_MHz": 10.1}, "Os": {"Vzz_1e21_V_per_m2": 29.9, "asymmetry": 0.0, "Vzz_axis": "along c", "isotope": "189Os", "quadrupole_coupling_size_MHz": 622, "highest_NQR_line_MHz": 311}, "O": {"Vzz_1e21_V_per_m2": -2.22, "asymmetry": 0.89, "isotope": "17O", "quadrupole_coupling_size_MHz": 1.38, "highest_NQR_line_MHz": 0.37}}}, "structure": {"cell": {"a": 8.12, "c": 5.68}, "sites": [["Rb", "8h", 0.2067, 0.4071, 0], ["Os", "2a", 0, 0, 0], ["O", "8h", 0.0709, 0.777, 0]], "relaxed_in": "r²SCAN", "starting_structure": "a calculated one from the Alexandria database"}, "ground_state": {"method": "r²SCAN", "program": "dft", "energy_above_hull_meV_per_atom": 0, "magnetic_order": "antiferromagnetic"}, "notes_on_the_results": {"notes": ["By Löwdin's projections in the DFT code, Os's d orbitals hold 6.07 electrons, and dxy + dx²−y² − (dxz + dyz)/2 − dz² is −1.18, with z along the axis of Vzz. These counts move charge from anions to cations, so they compare only between sites with like neighbours, and to about 0.03 electron. A positive imbalance makes Vzz more positive, but uneven p orbitals, which aren't counted, often outweigh it.", "Where the asymmetry is near 1, Vzz's sign and axis say little.", "The remaining notes are on the crystal's structure and ground state.", "Without a U, the gap in r²SCAN of a compound with moments on an open d shell can be several times too narrow."]}, "run_times": {"this_property": ["r²SCAN single point with electric field gradients (18 atoms, 128 k-points, spin-polarised): 56 s on 16 vCPUs (Intel Xeon).", "r²SCAN single point (18 atoms, 128 k-points, spin-polarised): 64 s on 16 vCPUs (Intel Xeon).", "Together these used 32 vCPU-minutes."]}}